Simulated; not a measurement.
{"formula": "TlRhIO6", "space_group": "P312", "property": "relaxed structure and formation energy", "method": {"name": "r²SCAN", "program": "our DFT code", "known_error": "On oxides and halides in our tests, it missed measured formation enthalpies by 0.07 eV per atom and volumes by 1% on average. Its competing phases and elements may have used any of our builds. Put on one zero, their energies agreed within 0.13 meV per atom in nine of ten, but about one magnetic run in fifty ended in another state."}, "notes": ["The values with spin–orbit coupling rest on a further run, with no atom moved. All the others leave it out. In our tests on six compounds, our DFT code and VASP differed by 0.01 eV per atom on average in the coupling's effect on the formation energy.", "The hull is built from a list of measured and predicted phases of these elements, in the same method. Most of those were relaxed by a learned potential and then loosely by DFT, which in a few left the potential's cell as it was.", "In our tests the cohesive energies of 22 transition metals missed by 0.4 eV per atom on average, and a compound carries its elements' errors in proportion.", "Without spin–orbit coupling, which lowers free atoms of Tl, Pb, Bi and Po, the cohesive energy is too high.", "The states at the Fermi level are averaged over about 0.1 eV.", "The formation energy is relative to hcp Tl, fcc Rh, solid I₂ and O₂ molecules.", "Our list of phases has no other structure of this formula, so none was compared.", "This is the lowest state found from six collinear starts."], "caution": "Some of these results are doubtful; see the notes after them.", "values": {"formation_energy_eV_per_atom": -0.573, "energy_above_hull_meV_per_atom": 82, "cohesive_energy_eV_per_atom": 3.44, "band_gap_eV": 0.0, "states_at_fermi_level_per_eV_per_atom": 0.48, "unenhanced_sommerfeld_coefficient_mJ_per_K2_per_mol_of_atoms": 1.13, "density_g_per_cm3": 7.02, "volume_Å3_per_atom": 13.93, "magnetic_order": "none", "kind_of_order_is_decided_in_this_method": false, "formation_energy_with_spin_orbit_eV_per_atom": -0.547, "band_gap_with_spin_orbit_eV": 0.0, "states_at_fermi_level_with_spin_orbit_per_eV_per_atom": 0.48, "dimensions_of_bonding": 3, "is_polar": false, "nearest_neighbours_Å": {"I–O": 1.93, "Rh–O": 2.01, "Tl–O": 2.5}, "neighbours": {"Tl": "6 O at 2.50 Å [TlO₆ octahedron, angles 85 to 97°]", "Rh": "6 O at 2.01 Å [RhO₆ octahedron, angles 78 to 95°]", "I": "6 O at 1.93 Å [IO₆ octahedron, angles 82 to 95°]", "O": "1 I at 1.93 Å, 1 Rh at 2.01 Å (I–O–Rh 100°) and 1 Tl at 2.50 Å"}, "lowest_mixture_of_other_formulas": [{"formula": "Tl(IO3)3", "space_group": "R-3", "share_of_atoms": 0.374, "formation_energy_eV_per_atom": -0.376, "structure_is_from": "the Materials Project"}, {"formula": "RhO2", "space_group": "P4_2/mnm", "share_of_atoms": 0.333, "formation_energy_eV_per_atom": -0.956, "structure_is_from": "the Materials Project"}, {"formula": "Tl6IO12", "space_group": "R-3", "share_of_atoms": 0.235, "formation_energy_eV_per_atom": -0.712, "structure_is_from": "Alexandria"}, {"formula": "Tl2(IO3)3", "space_group": "P-1", "share_of_atoms": 0.058, "formation_energy_eV_per_atom": -0.489, "structure_is_from": "the Materials Project"}], "energy_above_that_mixture_meV_per_atom": 82}, "structure": {"cell": {"a": 5.216, "c": 5.323}, "sites": [["Tl", "1a", 0, 0, 0], ["Rh", "1d", "1/3", "2/3", 0.5], ["I", "1f", "2/3", "1/3", 0.5], ["O", "6l", 0.3785, 0.011, 0.7037]], "relaxed_in": "r²SCAN", "before_relaxation": {"source": "a calculated one from the Alexandria database", "space_group": "P312", "cell": {"a": 5.284, "c": 5.595}, "sites": [["Tl", "1a", 0, 0, 0], ["Rh", "1d", "1/3", "2/3", 0.5], ["I", "1f", "2/3", "1/3", 0.5], ["O", "6l", 0.38, 0.0078, 0.6974]]}}, "notes_on_the_results": {"notes": ["DFT reaches this structure both by itself and after a learned potential has taken the relaxation's first steps. No distortion of lower symmetry was looked for, except any that an order of spins or orbitals brings, so the crystal may be unstable against one.", "Through its 6 O, Tl shares corners with 6 Rh and 6 I. Through its 6 O, Rh shares edges with 3 I, and corners with 6 Tl. Through its 6 O, I shares edges with 3 Rh, and corners with 6 Tl.", "The magnetic order is undecided, since the lowest states are too close to rank with confidence. One of them has a net moment of 0.3 μB per formula unit, and the values are for another."]}, "run_times": {"relaxation_and_ground_state": ["The learned potential PET-MAD, first guess at the structure, which DFT may not use (9 atoms): 15 s on 4 vCPUs (AMD EPYC).", "Our DFT code, r²SCAN single point, 9 runs: from 9 s (9 atoms, 150 k-points, light settings) to 31 s (9 atoms, 10×10×10 k-mesh) on 4 vCPUs (Intel Xeon), summing to 3.0 min.", "Our DFT code, r²SCAN single point, 2 runs (18 atoms, 96 k-points, spin-polarised, light settings): 11 to 29 s each on 16 vCPUs.", "Our DFT code, r²SCAN relaxation (9 atoms, 392 k-points, 6 steps): 15 s on 16 vCPUs (Intel Xeon).", "Our DFT code, r²SCAN relaxation, 2 runs (9 atoms, 5×5×5 k-mesh, spin-polarised, 6 steps): 39 s each on 4 vCPUs (Intel Xeon).", "Our DFT code, r²SCAN single point with band energies (9 atoms, 8×8×8 k-mesh, bands at 249 k-points): 9 s on 16 vCPUs (Intel Xeon).", "Our DFT code, r²SCAN single point with density of states (9 atoms, 6×6×6 k-mesh, 12×12×12 k-mesh for the density of states): 17 s on 16 vCPUs (Intel Xeon).", "Our DFT code, r²SCAN+SOC single point with density of states (9 atoms, 6×6×6 k-mesh, 12×12×12 k-mesh for the density of states): 28 s on 16 vCPUs (Intel Xeon).", "Together these used 47 vCPU-minutes."]}}